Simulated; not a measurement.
{"formula": "Sn(SeO3)2", "space_group": "P2_1/c", "property": "dielectric response", "method": {"name": "r²SCAN perturbation theory, at 0 K", "program": "dft", "known_error": "In our tests against measurements, in r²SCAN, electronic permittivities of main-group and closed-shell compounds were typically 4% too high (65 crystals), and static ones under 20 were 4% off (85, mostly measured at room temperature)."}, "notes": ["The indices and the reflectance, at normal incidence, hold well below the gap and above the vibrations, and the polarisability is by Clausius and Mossotti's relation. A single permittivity is a mean over directions, and the single index and the reflectance follow from the mean electronic permittivity. The principal indices are listed lowest first, and the birefringence is their spread.", "Tensors have x along a and y in the plane of a and b, and a Born tensor is that of the atom at its site's listed position, with a row for each direction of the field. An element's sites are numbered in the structure's order.", "The listed frequencies are harmonic, at Γ and transverse, with each degenerate set given once. Stability away from Γ wasn't calculated.", "The values leave out spin–orbit coupling.", "The remaining notes are on the crystal's structure and ground state.", "The gap in r²SCAN is typically 20 to 30% too narrow, by our tests."], "values": {"static_permittivity": 8.8, "electronic_permittivity": 3.35, "ionic_permittivity": 5.45, "refractive_index": 1.83, "principal_refractive_indices": [1.736, 1.874, 1.877], "birefringence": 0.141, "reflectance_below_the_gap": 0.086, "electronic_polarisability_Å3_per_formula_unit": 14.2, "static_permittivity_tensor": [[8.5, 0, 0.55], [0, 12.4, 0], [0.55, 0, 5.45]], "electronic_permittivity_tensor": [[3.45, 0, 0.17], [0, 3.52, 0], [0.17, 0, 3.08]], "born_charges_e": [{"site": "Sn", "mean": 4.74, "tensor": [[5.12, -0.31, -0.43], [0.74, 4.82, 0.1], [0.75, -0.1, 4.28]]}, {"site": "Se", "mean": 2.88, "tensor": [[2.94, 0.24, 0.78], [0.18, 3.4, -0.57], [0.1, -0.87, 2.29]]}, {"site": "O1", "mean": -1.75, "tensor": [[-2.43, -0.63, 0.78], [-1.13, -1.42, 0.58], [0.47, 0.26, -1.41]]}, {"site": "O2", "mean": -1.81, "tensor": [[-1.08, -0.38, -0.08], [-0.75, -3.22, -0.25], [-0.33, -1.06, -1.14]]}, {"site": "O3", "mean": -1.68, "tensor": [[-1.99, -0.44, -1.28], [-0.48, -1.17, -0.52], [-0.62, -0.16, -1.88]]}], "infrared_active_frequencies_cm-1": [30, 106, 115, 141, 142, 157, 177, 186, 198, 212, 218, 284, 290, 340, 342, 388, 395, 419, 419, 537, 539, 712, 716, 736, 772, 865, 866], "permittivity_that_each_adds": [1.33, 0.2, 0.05, 0.02, 0.17, 0.12, 0.78, 0.22, 0.53, 0.11, 0.08, 0.07, 0.04, 0.13, 0.0, 0.05, 0.26, 0.0, 0.04, 0.11, 0.15, 0.37, 0.39, 0.04, 0.15, 0.03, 0.01], "other_optical_frequencies_cm-1": [34, 50, 96, 125, 144, 161, 170, 179, 262, 270, 331, 336, 358, 379, 402, 409, 509, 549, 665, 681, 690, 852, 870, 888], "highest_polar_longitudinal_frequency_cm-1": 895}, "structure": {"cell": {"a": 4.809, "b": 8.595, "c": 7.032, "beta": 111.4}, "sites": [["Sn", "2a", 0, 0, 0], ["Se", "4e", 0.3615, 0.1506, 0.6878], ["O", "4e", 0.0825, 0.0642, 0.7429], ["O", "4e", 0.2779, 0.1571, 0.198], ["O", "4e", 0.3496, 0.6536, 0.5798]], "relaxed_in": "r²SCAN", "starting_structure": "a calculated one from the Materials Project"}, "ground_state": {"method": "r²SCAN", "program": "dft", "energy_above_hull_meV_per_atom": 0, "magnetic_order": "none"}, "notes_on_the_results": {"notes": ["Of the 5.45 that the ions add to the mean permittivity, 1.33 comes from the vibration at 30 cm⁻¹ (kinetic energy 43% O, 35% Sn and 22% Se), 0.78 from that at 177 cm⁻¹ (50% Sn and 45% O) and 0.53 from that at 198 cm⁻¹ (56% Sn and 38% O). The polar vibrations' mean frequency, weighted by what each adds and taken over inverse squares, is 58 cm⁻¹.", "The lowest optical vibration's kinetic energy is 43% O, 35% Sn and 22% Se, and the highest one's 94% O.", "The structure's symmetry forbids piezoelectricity."]}, "run_times": {"this_property": ["r²SCAN DFPT Γ-point phonons, permittivity and Born charges with their ground state (18 atoms, 40 k-points, 48-point k-mesh for the field's response in a reduced basis): 5.6 min on 16 vCPUs (AMD EPYC)."]}}